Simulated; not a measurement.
{"formula": "MnSc2Se2S2", "space_group": "Cm", "property": "altermagnetism and spin splitting", "method": {"name": "r²SCAN", "program": "dft", "known_error": "Its classing of a given order agreed with a second analysis for all 137 antiferromagnets in our tests, so it is as sure as the calculated order and structure."}, "notes": ["These values belong to the calculated collinear order, which may well not be the real one, and another order would have others.", "The remaining notes are on the crystal's structure and ground state.", "r²SCAN can choose the wrong magnetic order, or give one to a crystal that really has none."], "caution": "The crystal's structure or ground state is in some doubt; see the notes after the results.", "values": {"is_altermagnet": false, "largest_spin_moment_within_a_sphere_μB": 4.3}, "structure": {"cell": {"a": 13.877, "b": 3.757, "c": 6.545, "beta": 117.58}, "sites": [["Mn", "2a", 0, 0, 0], ["Sc", "2a", 0.262, 0, 0.3071], ["Sc", "2a", 0.7312, 0, 0.7543], ["Se", "2a", 0.1135, 0, 0.4644], ["Se", "2a", 0.369, 0, 0.053], ["S", "2a", 0.6335, 0, 0.0099], ["S", "2a", 0.867, 0, 0.5789]], "relaxed_in": "r²SCAN", "starting_structure": "a calculated one, made by putting other elements into a structure from the Materials Project or the Crystallography Open Database and relaxing it with the learned potential PET-OMat"}, "ground_state": {"method": "r²SCAN", "program": "dft", "energy_above_hull_meV_per_atom": 32, "magnetic_order": "antiferromagnetic"}, "notes_on_the_results": {"notes": ["In the calculated order, spins are parallel out to 6.54 Å, and opposed in all of the Mn–Mn pairs at 7.19 Å and in all at 7.24 Å. The real crystal's pattern can be another.", "It isn't an altermagnet, since a translation takes one spin's atoms to the other's, which makes the two spins' bands the same at every k-point. None of the orders that were searched is one.", "The remaining notes are on the crystal's structure and ground state.", "Without a U, the gap in r²SCAN of a compound with moments on an open d shell can be several times too narrow."]}}